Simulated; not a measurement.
{"formula": "CaAg2O4", "space_group": "I4_1/a", "property": "point defect", "of": {"defect": "interstitial H"}, "method": {"name": "HSE06 supercell at one k-point, with the atoms held where r²SCAN left them after a search in PBEsol, and corrected for its size", "program": "VASP 6.6.1, with our DFT code for the band gap and the permittivities, and pydefect 0.10.1 for the correction"}, "notes": ["Charges from +1 to −1 were calculated, in a supercell of 70 atoms whose images lie 10.1 Å apart. There, at one mean-value k-point, away from Γ, VASP relaxed eleven defect structures with PBEsol, and then, with r²SCAN, the best at each charge that the defect held. A relaxation stops, often at its first step in the second functional, once it is predicted to gain under 4 meV more in the first or 8 meV in the second, and that gain is counted. One that runs out of steps may have up to 50 meV left. The size correction (after Kumagai and Oba) uses a static permittivity of 10.5 to 13.5 by axis.", "Only its likeliest places were calculated, so a lower one may have been missed. Only the nearest neighbours are listed, so longer bonds may be left out.", "The remaining notes are on the crystal's structure and ground state.", "In our tests on oxides and fluorides of Cu or Ag that is beyond divalent, the gap in r²SCAN was typically 45 to 65% narrower than HSE06's, which may itself be too wide."], "caution": "Some of these results are doubtful; see the notes after them.", "structure": {"origin_choice": 2, "cell": {"a": 5.939, "c": 10.056}, "sites": [["Ag", "8c", 0, 0, 0], ["Ca", "4b", 0, 0.25, 0.625], ["O", "16f", 0.1488, 0.0456, 0.8233]], "relaxed_in": "r²SCAN", "starting_structure": "a calculated one from the Materials Project"}, "values": {"host_band_gap_eV": 2.48, "stable_charges": [1, 0], "further_charges_may_be_stable": true, "transition_levels": [{"charges": "+1/0", "above_valence_band_eV": 1.82, "below_conduction_band_eV": 0.66}]}, "ground_state": {"method": "r²SCAN", "program": "our DFT code", "energy_above_hull_meV_per_atom": 0, "magnetic_order": "none"}, "notes_on_the_results": {"notes": ["VASP then ran HSE06 on three of the defect's structures and on the perfect cell, with the atoms held. Those are the states that were stable in r²SCAN or might become so, and the hybrid hasn't tested any other charge. The valence-band top is the perfect cell's highest level, moved by r²SCAN's step from its k-point to the true top, and the gap of 2.5 eV is HSE06's by our DFT code.", "As the Fermi level rises through the gap, the defect's charge goes from +1 to 0. (+1/0) lies 1.82 eV above the valence-band top and 0.66 eV below the conduction-band bottom. No negative state was found to be stable in the gap (but no starting structure put a second electron into the first one's distortion).", "Counting from the valence-band top, the study from r²SCAN's energies, in the same gap, has (+1/0) at 1.78 eV. That study's energy at a charge of 0 isn't plain r²SCAN's, whose self-interaction tends to spread a carrier. The trapped electron's energy is taken from its orbital, as calculated in the same structure without that carrier. Not all of that study's levels are settled.", "At a charge of +1, it has 1 O at 1.00 Å. At a charge of 0, with one unpaired electron and 66% of the atoms' spin on one Ag and one O, it has 1 O at 1.00 Å.", "With self-interaction taken out, the study in r²SCAN traps an electron 0.70 eV from the conduction-band bottom, at a charge of 0. Methods can differ by half an eV or more on such a carrier, even on one structure.", "HSE06 often makes so wide a gap too narrow, by a few tenths of an eV or, in the widest, by over 2 eV, so levels may lie further from one edge or both than is given, and one just inside the true gap may be missed.", "The remaining notes are on the crystal's structure and ground state.", "Learned potentials relaxed some other structures of this formula and put them higher, and DFT didn't calculate them, so one may still be lower."], "on_the_method": {"known_error": "This sort of defect wasn't checked systematically, but donors' levels deeper than 0.1 eV were 0.3 eV from measured ones on average, and anion vacancies' 0.5 eV."}}, "run_times": {"this_property": ["Our DFT code, r²SCAN single point (14 atoms, 4×4×4 k-mesh): 6 s on 4 vCPUs (Intel Xeon Platinum 8488C).", "Our DFT code, HSE06 single point with band energies (14 atoms, 5×5×5 k-mesh, bands at 2 k-points): 89 s on 16 vCPUs (Intel Xeon).", "Our DFT code, r²SCAN single point with band energies (14 atoms, 5×5×5 k-mesh, bands at 4 k-points): 15 s on 4 vCPUs (Intel Xeon).", "Our DFT code, r²SCAN DFPT Γ-point phonons, permittivity and Born charges with their ground state (14 atoms, 128 k-points, further k-points of its own for the field's response): 41 s on 16 vCPUs (AMD EPYC).", "pydefect, finite-size charge corrections, 20 runs: 2 to 4 s each on 4 vCPUs (AMD EPYC), summing to 51 s.", "Its runs, timed or not, include those on the perfect crystal, and the semilocal search for the defect's structures."]}}